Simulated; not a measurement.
{"material": "monolayer phosphorene on Rh(110)", "family": "contacts to monolayer semiconductors", "design": {"channel": "phosphorene", "contact": "Rh", "face": "(110)"}, "system": "monolayer phosphorene on Rh(110)", "channel": "phosphorene", "contact": "Rh", "contact_structure": "fcc", "contact_face": "(110)", "method": "One unstrained sheet on a slab of the contact, relaxed in r²SCAN+rVV10 by our DFT code, with 0.1 eV of Gaussian smearing, from a structure that the learned potential PET-MAD had chosen and relaxed. The Fermi level and the electrostatic potential are from r²SCAN+rVV10 single points in our DFT code. The work of separation is from r²SCAN+rVV10 single points on the whole and its two parts, in our DFT code. The free sheet's HSE06 band edges, from our DFT code, with corrections for spin–orbit coupling and the k-mesh from r²SCAN+rVV10 in VASP 6.6.1 (our patched build), are placed by the electrostatic potential at the sheet's innermost atoms. The values are the cells' weighted mean. The sheet can shift the work function even of this contact's underside, so that is taken from a single point on each bare slab, with the contact's atoms left in place, in r²SCAN+rVV10 in our DFT code. The change in the vacuum level is counted from that bare underside too, so it includes any change that the sheet makes by moving the contact's top atoms.", "check_against_measurements": {"summary": "Against published spectra of 18 monolayers on clean conductors (such as those of Bruix et al.), hole barriers were 0.20 eV off (root mean square, and 0.64 at worst), and the change from one channel to another 0.13 eV off, while three monolayer transistors' electron barriers (Xing et al. and Liu et al.) were 0.16 to 0.63 eV under the calculated ones. The change from one contact to another is much less sure: in those spectra it was 0.23 eV off, no better than predicting no change (0.20), and in devices, mostly of thicker flakes that were calculated as one sheet, it was 0.34 eV off against 0.42, a gain that rests on one laboratory's series, with only 5 of 14 large calculated changes measured at half their size or more. One more measured contact gave no result, as its relaxation didn't settle. A later comparison, with one spectrum each of MoSSe, WSSe, PtTe₂, phosphorene, arsenene and PbI₂ (such as that of Sakano et al.), was worse: their hole barriers were 0.38 eV off (0.73 for phosphorene), and a change of channel 0.41 eV, against 0.73 for predicting none. Beyond those, only the dichalcogenides of Mo and W, PtSe₂, InSe and GaSe were compared. The other properties, the metallic compounds and most of the other contacts weren't.", "properties": {"electron barrier": {"bar": "missed, with an error of 0.23 eV in a change of contact in spectra, against 0.20 for predicting no change, though it met the bar in devices and, over all the spectra, for a change of channel", "least_change_taken_as_resolved": "0.45 eV"}, "hole barrier": {"bar": "missed, with an error of 0.23 eV in a change of contact in spectra, against 0.20 for predicting no change, though it met the bar in devices and, over all the spectra, for a change of channel", "least_change_taken_as_resolved": "0.45 eV"}}, "failed": {"a barrier's change between two contacts, against spectra": "an error in a change of 0.23 eV, against a bar of 0.40 and 0.20 for predicting no change, though it beat that against devices"}}, "limits": "This is an ideal, clean and static contact to an undoped sheet, unlike a metal that is evaporated straight onto one. The free sheet's edges are moved rigidly, which leaves out the contact's screening of the gap and the mixing of their states. Barriers read from transistors can be far lower. Only pure Fe, Co and Ni have spin, and no charge density wave is looked for, though a contact's free top layer can relax into one. A thin slab's work function and the change in its vacuum level swing with its thickness, and the sheet can settle differently on each slab. Here the two slabs' changes are 0.05 eV apart (1.2% of the work function).", "caution": "Some of these results are doubtful; see the notes after them.", "definitions": "The electron barrier is the sheet's conduction edge less the Fermi level, and the hole barrier the Fermi level less its valence edge. The spacing is between the two facing planes of atoms. The work of separation parts the two without letting either relax.", "free_sheet": {"structure": "black phosphorus", "lattice_A": [3.287, 4.587], "ionisation_energy_eV": 5.432, "electron_affinity_eV": 3.915}, "values": {"electron_barrier_eV": 0.645, "hole_barrier_eV": 0.872, "work_function_of_slab_underside_eV": 4.62, "vacuum_level_change_on_adding_sheet_eV": -0.104, "rigid_work_of_separation_J_per_m2": 5.492, "spacing_between_outer_planes_A": 1.58}, "cells": [{"contact_thickness": "6 planes", "contact_strains": [0.002, -0.0112], "area_A2": 30.15, "weight": 0.5, "values": {"electron_barrier_eV": 0.644, "hole_barrier_eV": 0.873, "work_function_of_slab_underside_eV": 4.595, "vacuum_level_change_on_adding_sheet_eV": -0.076, "rigid_work_of_separation_J_per_m2": 5.466, "spacing_between_outer_planes_A": 1.584}, "largest_force_eV_per_A": 0.006, "structure_from_learned_potential": {"cell_A": [[0.0, 4.587, 0.0], [-6.573, 0.0, 0.0], [0.0, 0.0, 24.609]], "symbols": ["P", "P", "P", "P", "P", "P", "P", "P", "Rh", "Rh", "Rh", "Rh", "Rh", "Rh", "Rh", "Rh", "Rh", "Rh", "Rh", "Rh", "Rh", "Rh", "Rh", "Rh", "Rh", "Rh"], "positions_A": [[-9.573, 4.622, 17.259], [-7.951, 6.074, 17.254], [-7.6, 6.423, 15.06], [-9.928, 8.861, 15.064], [-6.343, 4.618, 17.604], [-4.613, 6.075, 17.608], [-4.57, 7.09, 15.578], [-6.378, 8.19, 15.57], [-2.192, 3.056, 13.602], [-0.11, 0.204, 13.769], [-4.267, 1.316, 13.774], [-2.191, 0.764, 12.188], [-6.541, 2.333, 12.236], [-4.413, 3.783, 12.235], [-2.191, 3.058, 10.96], [-6.573, 0.0, 10.96], [-4.382, 1.529, 10.96], [-2.191, 0.764, 9.578], [-6.573, 2.293, 9.578], [-4.382, 3.822, 9.578], [-2.191, 3.058, 8.195], [-6.573, 0.0, 8.195], [-4.382, 1.529, 8.195], [-2.191, 0.764, 7.0], [-6.573, 2.293, 7.0], [-4.382, 3.822, 7.0]]}, "structure_after_dft": {"cell_A": [[0.0, 4.587, 0.0], [-6.573, 0.0, 0.0], [0.0, 0.0, 24.609]], "symbols": ["P", "P", "P", "P", "P", "P", "P", "P", "Rh", "Rh", "Rh", "Rh", "Rh", "Rh", "Rh", "Rh", "Rh", "Rh", "Rh", "Rh", "Rh", "Rh", "Rh", "Rh", "Rh", "Rh"], "positions_A": [[-9.571, 4.61, 17.253], [-7.959, 6.091, 17.252], [-7.62, 6.412, 15.042], [-9.909, 8.876, 15.043], [-6.34, 4.634, 17.569], [-4.617, 6.067, 17.569], [-4.569, 7.111, 15.559], [-6.387, 8.177, 15.559], [-2.192, 3.058, 13.601], [-0.122, 0.207, 13.774], [-4.261, 1.322, 13.774], [-2.191, 0.764, 12.186], [-6.549, 2.326, 12.223], [-4.406, 3.789, 12.223], [-2.191, 3.058, 10.947], [-6.573, 0.0, 10.947], [-4.382, 1.529, 10.947], [-2.191, 0.764, 9.587], [-6.573, 2.293, 9.587], [-4.382, 3.822, 9.587], [-2.191, 3.058, 8.206], [-6.573, 0.0, 8.206], [-4.382, 1.529, 8.206], [-2.191, 0.764, 7.014], [-6.573, 2.293, 7.014], [-4.382, 3.822, 7.014]]}}, {"contact_thickness": "7 planes", "contact_strains": [0.002, -0.0112], "area_A2": 30.15, "weight": 0.5, "values": {"electron_barrier_eV": 0.646, "hole_barrier_eV": 0.871, "work_function_of_slab_underside_eV": 4.646, "vacuum_level_change_on_adding_sheet_eV": -0.131, "rigid_work_of_separation_J_per_m2": 5.519, "spacing_between_outer_planes_A": 1.576}, "largest_force_eV_per_A": 0.029, "structure_from_learned_potential": {"cell_A": [[0.0, 4.587, 0.0], [-6.573, 0.0, 0.0], [0.0, 0.0, 25.976]], "symbols": ["P", "P", "P", "P", "P", "P", "P", "P", "Rh", "Rh", "Rh", "Rh", "Rh", "Rh", "Rh", "Rh", "Rh", "Rh", "Rh", "Rh", "Rh", "Rh", "Rh", "Rh", "Rh", "Rh", "Rh", "Rh", "Rh"], "positions_A": [[-8.536, 3.089, 18.972], [-6.803, 4.544, 18.976], [-6.764, 5.558, 16.946], [-8.57, 6.662, 16.939], [-5.19, 3.089, 18.626], [-3.571, 4.546, 18.62], [-3.218, 4.898, 16.426], [-5.548, 7.326, 16.432], [-2.305, 3.268, 15.146], [0.119, -0.222, 15.152], [-4.384, 1.527, 14.973], [-2.158, 0.804, 13.6], [-6.603, 2.254, 13.597], [-4.381, 3.822, 13.549], [-2.191, 3.058, 12.276], [-6.573, 0.0, 12.276], [-4.382, 1.529, 12.276], [-2.191, 0.764, 10.952], [-6.573, 2.293, 10.952], [-4.382, 3.822, 10.952], [-2.191, 3.058, 9.576], [-6.573, 0.0, 9.576], [-4.382, 1.529, 9.576], [-2.191, 0.764, 8.223], [-6.573, 2.293, 8.223], [-4.382, 3.822, 8.223], [-2.191, 3.058, 7.0], [0.0, 0.0, 7.0], [-4.382, 1.529, 7.0]]}, "structure_after_dft": {"cell_A": [[0.0, 4.587, 0.0], [-6.573, 0.0, 0.0], [0.0, 0.0, 25.976]], "symbols": ["P", "P", "P", "P", "P", "P", "P", "P", "Rh", "Rh", "Rh", "Rh", "Rh", "Rh", "Rh", "Rh", "Rh", "Rh", "Rh", "Rh", "Rh", "Rh", "Rh", "Rh", "Rh", "Rh", "Rh", "Rh", "Rh"], "positions_A": [[-8.538, 3.109, 18.927], [-6.808, 4.529, 18.925], [-6.766, 5.58, 16.922], [-8.581, 6.647, 16.922], [-5.187, 3.075, 18.599], [-3.584, 4.566, 18.601], [-3.237, 4.886, 16.395], [-5.533, 7.341, 16.393], [-2.313, 3.266, 15.142], [0.12, -0.208, 15.141], [-4.383, 1.528, 14.962], [-2.169, 0.798, 13.586], [-6.598, 2.259, 13.588], [-4.383, 3.821, 13.546], [-2.191, 3.058, 12.262], [-6.573, 0.0, 12.262], [-4.382, 1.529, 12.262], [-2.191, 0.764, 10.961], [-6.573, 2.293, 10.961], [-4.382, 3.822, 10.961], [-2.191, 3.058, 9.576], [-6.573, 0.0, 9.576], [-4.382, 1.529, 9.576], [-2.191, 0.764, 8.244], [-6.573, 2.293, 8.244], [-4.382, 3.822, 8.244], [-2.191, 3.058, 7.023], [0.0, 0.0, 7.023], [-4.382, 1.529, 7.023]]}}], "notes_on_the_results": {"notes": ["in the first cell, the atoms of the sheet's lowest plane lie from 1.33 to 1.84 Å over the contact's top plane, and the barriers are means over places that differ by up to 0.15 eV", "in the second cell, the atoms of the sheet's lowest plane lie from 1.31 to 1.84 Å over the contact's top plane, and the barriers are means over places that differ by up to 0.14 eV", "a bond in the sheet has changed by over 10%, so the barriers only say where the free sheet's edges would lie"]}, "run_times": ["starting structure from the learned potential PET-MAD, 2 runs (26 to 29 atoms): 35 to 44 s each on 16 vCPUs (AMD EPYC, Intel Xeon).", "r²SCAN+rVV10 relaxation in our DFT code, 2 runs (26 to 29 atoms): 53 to 68 s each on 16 vCPUs (AMD EPYC).", "r²SCAN+rVV10 single point in our DFT code, 2 runs (26 to 29 atoms): 39 to 81 s each on 16 vCPUs (AMD EPYC).", "r²SCAN+rVV10 single points on the whole and its two parts in our DFT code, 2 runs (26 to 29 atoms): 47 to 85 s each on 16 vCPUs (AMD EPYC).", "single point in r²SCAN+rVV10, in our DFT code, 2 runs (18 to 21 atoms): 30 to 131 s each on 8 vCPUs (AMD EPYC, Intel Xeon)."]}